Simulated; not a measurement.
{"formula": "Na2LaBiTe4", "space_group": "P2/m", "property": "refractive index and optical absorption", "method": {"name": "r²SCAN with spin–orbit coupling, by independent particles, with the shift that would give HSE06's gap without the coupling, and without excitons, local fields or phonons", "program": "dft", "known_error": "In our tests it missed 15 measured gaps of compounds of Tl, Pb or Bi by 0.4 eV on average, mostly too low, and eight refractive indices were 4% too high."}, "notes": ["Each transition is smeared by 0.1 eV, which limits how well an onset is placed.", "r²SCAN misplaces the f levels of La, so the transitions from or to them are unreliable.", "The remaining notes are on the crystal's structure and ground state.", "Without spin–orbit coupling, the gap in r²SCAN+rVV10 of a compound of Pb, Bi or Po can be far wider than the real one, as it is in PbTe and Bi₂Te₃.", "With spin–orbit coupling a gap in r²SCAN+rVV10 is usually too narrow, so it needn't be nearer the real one than the gap without."], "structure": {"cell": {"a": 7.867, "b": 4.541, "c": 7.892, "beta": 109.42}, "sites": [["Na", "1a", 0, 0, 0], ["Na", "1e", 0.5, 0.5, 0], ["La", "1f", 0, 0.5, 0.5], ["Bi", "1g", 0.5, 0, 0.5], ["Te", "2m", 0.2544, 0, 0.745], ["Te", "2n", 0.2592, 0.5, 0.2574]], "relaxed_in": "r²SCAN+rVV10", "starting_structure": "a calculated one from the Alexandria database"}, "values": {"refractive_index_at_long_wavelengths": 3.16, "electronic_permittivity": 9.99, "refractive_index_at_589_nm": 4.32, "refractive_index_at_589_nm_by_polarisation": {"nearly perpendicular to the ab plane": 3.79, "along b": 4.63, "at 5° from a": 4.62}, "birefringence_at_long_wavelengths": 0.322, "birefringence_at_589_nm": 0.837, "abbe_number": null, "onset_of_direct_absorption_at_1_per_μm_eV": 1.56, "onset_above_band_gap_eV": 0.24, "onset_of_direct_absorption_at_10_per_μm_eV": 1.9, "direct_absorption_at_589_nm_per_μm": 27, "efficiency_of_an_ideal_solar_cell_0.5_μm_thick_by_direct_absorption_percent": 25.6}, "ground_state": {"method": "r²SCAN+rVV10", "program": "dft", "energy_above_hull_meV_per_atom": 11, "magnetic_order": "none"}, "notes_on_the_results": {"notes": ["Every transition is moved up by 0.27 eV, which without the coupling would make the least direct gap 2.05 eV, as in HSE06. The coupling narrows r²SCAN's least direct gap by 0.56 eV, to 1.21 eV, which the shift makes 1.48 eV. It narrows r²SCAN's band gap by 0.47 eV, and the same change turns the 1.79 eV in HSE06 into 1.32 eV.", "Some polarisation reaches 1 per μm at 1.51 eV, and at 1.68 eV all of them do, a spread of 0.17 eV. The first polarisation lies along b and the last perpendicular to the bc plane, 90° apart.", "Up to 8 eV, the mean ε₂, smoothed by 0.1 eV, has peaks of 13 at 2.4 eV and 13 at 3.6 eV.", "Light of 589 nm lies above the direct gap, so the index there is the real part of a complex one, which we haven't tested and which can change fast with the wavelength. The mean index doesn't rise from 656 nm to 486, where it is 4.30 and 3.33, so it has no Abbe number.", "Sunlight (AM1.5G) offers 35.5 mA/cm² above the band gap of 1.32 eV, of which a film 500 nm thick on a mirror, with no reflection at its front, absorbs 27.4 by direct transitions. With only the radiative loss of a perfect absorber with that gap, a film's efficiency would be 25.6%.", "Without the coupling, by the same functional and shift, absorption would reach 1 per μm at 2.19 eV, which is 0.40 eV above its band gap of 1.79 eV; the spread between polarisations would be 0.17 eV; at 589 nm the absorption would be 0.18 per μm and the index 3.75; a film's efficiency would be 15.4%."]}, "run_times": {"this_property": ["r²SCAN single point, 2 runs (8 atoms): 13 s (32 k-points) and 22 s (128 k-points) on 4 vCPUs (Intel Xeon).", "r²SCAN single point with band energies, 2 runs (8 atoms, 32 k-points): 15 s (bands at 24 k-points) and 30 s (bands at 94 k-points) on 4 vCPUs (Intel Xeon).", "HSE06 single point with band energies (8 atoms, 45 k-points, bands at 11 k-points): 13 s on 16 vCPUs (AMD EPYC).", "r²SCAN+SOC single point with band energies (8 atoms, 32 k-points, with a search for the band edges over many further k-points): 17 s on 16 vCPUs (Intel Xeon).", "r²SCAN+SOC single point with independent-particle optics (8 atoms, 54 k-points, 1,458-point k-mesh for the optics, 226 bands): 12 min on 16 vCPUs (Intel Xeon).", "r²SCAN single point with independent-particle optics (8 atoms, 54 k-points, 1,458-point k-mesh for the optics, 113 bands): 53 s on 16 vCPUs (Intel Xeon).", "r²SCAN single point with independent-particle optics (8 atoms, 54 k-points, 113 bands, k·p interpolation between the k-points): 83 s on 4 vCPUs (Intel Xeon).", "Together these used 3.7 vCPU-hours."]}}